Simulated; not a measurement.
{"formula": "GeAs2O7", "space_group": "P-1", "property": "large polarons", "method": {"name": "r²SCAN, by Fröhlich's model and Feynman's solution of it, from the band masses, the Born charges and the vibrations at Γ", "program": "dft", "known_error": "In our tests on six simple semiconductors and halides, the electrons' coupling lay within 20% of the value that follows from measurements in five (listed by Devreese, arXiv:cond-mat/0004497) and was half of it in CuCl (whose measured phonon we took from memory), and holes, edges of d or f bands and compounds of Pb, Bi or Po weren't tested."}, "notes": ["Spin–orbit coupling is left out. Where an edge is made of the levels of As, other than s levels, it can change that carrier's mass severalfold, and the other values change with the mass.", "Masses are in electron masses, at the polar phonons' energy from each band edge, and α is the Fröhlich coupling. The model leaves out short-range forces, which can trap a carrier whatever its α.", "Here k is in the reciprocal vectors of the cell that is given.", "The remaining notes are on the crystal's structure and ground state.", "The gap in r²SCAN is typically 20 to 30% too narrow, by our tests."], "caution": "Some of these results are doubtful; see the notes after them.", "structure": {"cell": {"a": 4.831, "b": 7.012, "c": 7.926, "alpha": 90.84, "beta": 92.68, "gamma": 104.26}, "sites": [["Ge", "1a", 0, 0, 0], ["Ge", "1h", 0.5, 0.5, 0.5], ["As", "2i", 0.0267, 0.6346, 0.2589], ["As", "2i", 0.3987, 0.7642, 0.8084], ["O", "2i", 0.1426, 0.8384, 0.1498], ["O", "2i", 0.1501, 0.3387, 0.5699], ["O", "2i", 0.1949, 0.5398, 0.8786], ["O", "2i", 0.2091, 0.9326, 0.822], ["O", "2i", 0.311, 0.2088, 0.0619], ["O", "2i", 0.3205, 0.5535, 0.2997], ["O", "2i", 0.4425, 0.7309, 0.6022]], "relaxed_in": "r²SCAN", "starting_structure": "a guess, made by putting other elements into another crystal's structure, and relaxing or resizing it with learned potentials"}, "values": {"electron_frohlich_coupling": 1.75, "electron_polaron_binding_meV": 127, "electron_polaron_mass_m_e": 0.63, "hole_frohlich_coupling": 6.31, "hole_polaron_binding_meV": null, "hole_polaron_mass_m_e": null, "mean_longitudinal_polar_phonon_meV": 71}, "ground_state": {"method": "r²SCAN", "program": "dft", "energy_above_hull_meV_per_atom": 0, "magnetic_order": "none"}, "notes_on_the_results": {"notes": ["ε∞ is 3.09 and ε₀ is 7.15, and 1/ε∞ − 1/ε₀, as a mean over directions, is 0.183. The longitudinal polar modes that screen most lie between 37 and 121 meV. One mean stands for them only roughly.", "Electrons, at Γ: the conductivity mass is 0.45, and α uses ⟨√m⟩² = 0.45. Summed over the polar modes, α is 1.75, and with a mean phonon of 71 meV the length √(ħ/2mω) is 10.9 Å. The polaron is bound by 127 meV, and its mass is 0.63.", "Holes, at the zone-boundary point k = (0, 0.5, −0.5): the conductivity mass is 5.2, and α uses ⟨√m⟩² = 5.9. Summed over the polar modes, α is 6.31, and with a mean phonon of 71 meV the length √(ħ/2mω) is 3.0 Å. The polaron is bound by 506 meV, and its mass is 100. With the band's anisotropy, the coupling is taken to add to the polaron's mass as α = 7.43 would in a round band. By direction and band, the masses run from about 2.5 to 13 or more, so one mass stands for them only roughly. The polaron's binding and mass count as no value, since so strongly coupled a carrier may well trap itself and hop, which a large polaron's model doesn't describe."]}, "run_times": {"this_property": ["r²SCAN DFPT Γ-point phonons, permittivity and Born charges with their ground state (20 atoms, 40 k-points, further k-points of its own for the field's response): 56 s on 16 vCPUs (AMD EPYC).", "r²SCAN single point with band energies, 4 runs (20 atoms, 40 k-points): from 7 s (bands at 15 k-points) to 20 s (bands at 189 k-points) on 16 vCPUs (AMD EPYC), summing to 50 s.", "Together these used 28 vCPU-minutes."]}}